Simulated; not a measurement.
{"formula": "MgScGaCl6", "space_group": "P-31c", "property": "orbital make-up of the electronic states", "method": {"name": "r²SCAN+rVV10, with Löwdin's projections of the states", "program": "our DFT code", "known_error": "In our tests on 61 crystals, our DFT code and VASP agreed within 0.05 eV on a centre and 1 point on a share nine times in ten, but another choice of orbitals often changes a share by 10 to 60% of itself, and typically moves a centre by 0.1 eV, or by 0.3 for an early metal's d and 0.7 for a metal's p."}, "notes": ["Our DFT code projects the states on free atoms' orbitals, made orthogonal by Löwdin's method, and our own script averages over energy, so counts and shares are approximate.", "A shell's centre is the mean energy of the middle 80% of its filled states, over all its element's atoms, and its marks are the means around their 10% and 90% points. Its count includes its share of the bonds, so a formally empty shell has one too.", "Energies are from the valence-band top, and states are counted down to −17 eV. A shell may have gaps between its marks, so its centre is a mean and needn't be a level. Weight in a distant band can pull a mark far out, and the centre too.", "The shares of the highest filled and the lowest empty state are means over any states that are degenerate with them. Those within 0.3 eV can differ, since a flatter band nearby can outweigh that state.", "The rest of the states lies in shells that aren't named, such as most elements' outer s, or in no orbital, as between the atoms. Most metals' empty p shells aren't projected on, so their neighbours' counts and shares take in part of that weight.", "The d shell of Sc is wide enough to take in part of the neighbours' states, so its weight in the filled states can be too high.", "The remaining notes are on the crystal's structure and ground state.", "The gap of a halide in r²SCAN+rVV10 is typically 25 to 35% too narrow, by our tests."], "structure": {"cell": {"a": 6.466, "c": 12.703}, "sites": [["Mg", "2c", "1/3", "2/3", 0.25], ["Sc", "2d", "2/3", "1/3", 0.25], ["Ga", "2b", 0, 0, 0], ["Cl", "12i", 0.0007, 0.3699, 0.6379]], "relaxed_in": "r²SCAN+rVV10", "starting_structure": "a calculated one from the Alexandria database"}, "values": {"filled_shells": {"Sc 3d": {"electrons_per_atom": 1.5, "centre_eV": null, "lower_mark_eV": null, "upper_mark_eV": -2.0}, "Ga 4s": {"electrons_per_atom": 2.0, "centre_eV": -2.48, "lower_mark_eV": -5.1, "upper_mark_eV": -0.3}, "Ga 4p": {"electrons_per_atom": 0.8, "centre_eV": null, "lower_mark_eV": null, "upper_mark_eV": -2.3}, "Cl 3p": {"electrons_per_atom": 5.5, "centre_eV": -2.81, "lower_mark_eV": -4.2, "upper_mark_eV": -1.7}}, "shares_within_0.3_eV_of_the_valence_band_top_percent": {"Cl 3p": 49, "Ga 4s": 46, "Sc 3d": 2, "the rest": 3}, "shares_within_0.3_eV_of_the_conduction_band_bottom_percent": {"Sc 3d": 85, "Cl 3p": 7, "Ga 4p": 4, "the rest": 4}, "shares_of_the_highest_filled_state_percent": {"Cl 3p": 53, "Ga 4s": 45, "the rest": 2}, "shares_of_the_lowest_empty_state_percent": {"Sc 3d": 83, "Ga 4p": 9, "Cl 3p": 3, "the rest": 4}}, "ground_state": {"method": "r²SCAN+rVV10", "program": "our DFT code", "energy_above_hull_meV_per_atom": 49, "magnetic_order": "none"}, "notes_on_the_results": {"notes": ["Part of Sc 3d lies far down, among the s bands, which pull its lower mark down to −12.1 eV, and can pull its centre too, which comes out at −3.84 eV, so neither is given as a value.", "Part of Ga 4p lies far down, among the s bands, which pull its lower mark down to −15.0 eV, and can pull its centre too, which comes out at −5.78 eV, so neither is given as a value."]}, "run_times": {"this_property": ["Our DFT code, r²SCAN+rVV10 single point with density of states (18 atoms, 75 k-points, 500-point k-mesh for the density of states): 20 s on 16 vCPUs (AMD EPYC)."]}}